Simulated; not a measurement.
{"formula": "Cu2InGaS4", "space_group": "I-4", "property": "point defect", "of": {"defect": "Ga on In's site"}, "method": {"name": "r²SCAN supercell at one k-point, searched from several starting structures in PBEsol, corrected for its size, and set against HSE06's band edges", "program": "VASP 6.6.1, with our DFT code for the band edges and the permittivity, and pydefect 0.10.1 for the correction", "known_error": "This sort of defect wasn't checked systematically, but donors' levels deeper than 0.1 eV were 0.4 eV from measured ones on average, and anion vacancies' 0.6 eV; formation energies were 0.5 eV off for Schottky and Frenkel pairs, nearly all in halides, and a like calculation of neutral oxygen vacancies was 0.8 eV off."}, "notes": ["Charges from +2 to −2 were calculated, in a supercell of 48 atoms whose images lie 10.1 Å apart. There, at one mean-value k-point, away from Γ, VASP relaxed 13 defect structures with PBEsol, and then, with r²SCAN, the best at each charge that the defect held. A relaxation stops, often at its first step in the second functional, once it is predicted to gain under 4 meV more in the first or 8 meV in the second, and that gain is counted. One that runs out of steps may have up to 50 meV left. The size correction (after Kumagai and Oba) uses a static permittivity of 10.3 to 10.9 by axis.", "An electron that might trap itself beside it wasn't sought. Only the nearest neighbours are listed, so longer bonds may be left out.", "The remaining notes are on the crystal's structure and ground state.", "r²SCAN puts Cu's and Ag's filled d levels too high, so such a compound's gap is typically 0.6 to 1.1 eV too narrow, and can close."], "caution": "Some of these results are doubtful; see the notes after them.", "structure": {"cell": {"a": 5.416, "c": 10.839}, "sites": [["Cu", "2a", 0, 0, 0], ["Cu", "2c", 0, 0.5, 0.25], ["In", "2b", 0, 0, 0.5], ["Ga", "2d", 0, 0.5, 0.75], ["S", "8g", 0.2342, 0.2363, 0.8685]], "relaxed_in": "r²SCAN", "starting_structure": "a calculated one from the Open Quantum Materials Database"}, "values": {"host_band_gap_eV": 1.67, "stable_charges": [0], "transition_levels": [], "formation_energy_with_fermi_level_at_valence_band_top_eV": {"0": 0.06}, "formation_energy_with_fermi_level_in_mid_gap_eV": 0.06, "growth_for_these_energies": {"favours_the_defect": "most", "chemical_potentials_from_elements_at_0_K_eV": {"Ga": -0.53, "In": -0.25}, "in_equilibrium_with": ["solid CuGaS₂ from the Materials Project"]}}, "ground_state": {"method": "r²SCAN", "program": "our DFT code", "energy_above_hull_meV_per_atom": 4, "magnetic_order": "none"}, "notes_on_the_results": {"notes": ["Aligned by the mean electrostatic potential, HSE06's valence-band top lies 0.71 eV below r²SCAN's, and its conduction-band bottom 0.15 eV above r²SCAN's, whose gap is 0.81 eV with the supercell's settings. Unless it is said below, a deep level stays put while those edges move, so its depth changes by that edge's shift.", "The defect is neutral at every Fermi level, with no level in the gap.", "At a charge of 0, it has 4 S at 2.32 Å, where In had 4 S at 2.48 Å.", "These energies put the crystal 4 meV per atom above its competing phases of other formulas, which is within the functional's error, so it is taken as level with them, which narrows the chemical potentials' range or fixes them.", "With the Fermi level at the valence-band top, the formation energy is 4.80 eV at a charge of −2. By these runs that charge is never stable, and in a larger cell the defect may not keep it."]}, "run_times": {"this_property": ["Our DFT code, r²SCAN single point (8 atoms, 75 k-points): 11 s on 4 vCPUs (AMD EPYC).", "Our DFT code, HSE06 single point (8 atoms, 5×5×5 k-mesh): 37 s on 16 vCPUs (AMD EPYC).", "Our DFT code, r²SCAN single point with band energies (8 atoms, 128 k-points, bands at 4 k-points): 14 s on 4 vCPUs (AMD EPYC).", "Our DFT code, r²SCAN DFPT Γ-point phonons, permittivity and Born charges with their ground state (8 atoms, 245 k-points, further k-points of its own for the field's response): 67 s on 16 vCPUs (AMD EPYC).", "pydefect, finite-size charge corrections, 13 runs: 2 to 4 s each on 4 vCPUs, summing to 39 s.", "Its runs, timed or not, include those on the perfect crystal, and any on an element, but not those behind its hull of competing phases."]}}